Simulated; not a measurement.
{"step": "CCHCHCCHC* → CHCHCCHC* + C*", "face": "tetragonal MoSi₂(110)", "about": "Part of a network of reactions for the thermal atomic layer deposition of MoSi2 on itself. The slab was cut from the crystal at rev-vdW-DF2's lattice (a = 3.215, c = 7.867 Å), and is 6.8 Å thick, with its lowest 50% of atoms held and Mo and Si outermost. In rev-vdW-DF2 its surface energy is 8% above that of the lowest face that was tried, (112), at chemical potentials midway between those of the film's equilibria with its two neighbouring solids. In rev-vdW-DF2's tests of this slab with Cl, CO and an adatom, a finer k-mesh than the energies' moved an energy of adsorption by up to 0.005 eV (0.2%), a wider cell (where the site was the same) by 0.007 eV (0.3%), and more held layers by 0.04 eV (2.1%), where the percentages are of those energies' mean size. The film is taken to be this form of the crystal, though it may grow in another, or be amorphous.", "method": "Plane-wave PAW DFT in our DFT code. rev-vdW-DF2 made the structures and vibrations, from starts that learned potentials proposed, and r²SCAN+rVV10, optB88-vdW and RPBE are single points on those structures. optB88-vdW is close kin to rev-vdW-DF2, so their agreement shows little, and RPBE has no dispersion, so it binds large fragments too weakly. A star marks what is adsorbed. Each fragment is alone in its cell on a clean face, where a film that grows is crowded and rough. Energies are electronic, with no zero-point energy unless they say so. The slab is Mo28Si56, with its lowest 42 atoms held, in a cell of 1.25 nm² by 25 Å, with a dipole correction. Its k-mesh is 2×2 shifted for structures and 3×3 for energies, which are extrapolated from a Gaussian smearing of 0.2 eV. Each energy had a search for lower electronic states. rev-vdW-DF2's also tested for a magnet, and the other methods have spin only where it found one. Wavenumbers are with the slab held still, so by the reduced mass the stretch of a bond to one of its atoms is too low, by up to about half where that atom is much the lighter. Reactants and products are each at their lowest found, and apart, from runs that aren't among those timed here. Atoms count as bonded within 1.22 times the sum of their covalent radii plus 0.1 Å, and hollows of different stacking aren't told apart.", "search": "The learned potential PET-MAD began 18 scans and 40 guesses with the bonds half made, and refined the lowest, which it also tried at 24 other places. Another learned potential climbed from 32 copies of the lowest tops. DFT tried 2 of the lowest paths, and a lower one may exist. Moves between sites and conformers are taken to be faster than the step. One calculator jumped between all these structures, which is the likely cause of any warning on its trajectory's energy.", "known_errors": ["Against 15 barriers of small molecules on Ru, Rh, Ir and NiAl, derived from measurements (three are those of functionals that match molecular beams, one of them RPBE), the mean absolute error was 0.41 eV (46% of the mean size) in rev-vdW-DF2, 0.50 (55%) in r²SCAN+rVV10, 0.35 (39%) in optB88-vdW and 0.16 (18%) in RPBE. On average rev-vdW-DF2 put the 7 from the gas 0.56 eV (77%) too low, the 5 splittings on the surface 0.29 eV (31%) too low and the 3 recombinations 0.28 eV (22%) too high. In rev-vdW-DF2, 29 differences between them of over 0.2 eV (0.87 on average) were 58% off, and 86% had the right sign. So rev-vdW-DF2 missed our pass mark (0.2 eV and 25%, with differences under 50% off and 85% right in sign). RPBE met it. Trends between faces are barely tested. No measured case had a halogen, a precursor or a large ligand, or was on Mo or a silicide.", "A random 162 steps were searched again on PET-MAD alone, about three times as hard and from another seed. In rev-vdW-DF2 its top was over 0.1 eV lower (about 14% of a typical barrier) in 24, and that much higher in 11. Only 10 of the lower ones were converged saddles that lead to the products, and those were at most 0.5 eV lower.", "As a test of the program alone, VASP made r²SCAN+rVV10 single points on the same structures for 1099 steps of smaller fragments without spin. Its barriers differed from our DFT code's by a mean 0.004 eV (0.6% of their mean size), and by at most 0.03."], "outcome": "The top is a saddle that was converged on DFT's forces, with a negative curvature along its mode. DFT relaxations from its two sides gave the structures before and after it. Those could stop at 0.05 eV/Å, so either may be a shelf and no true minimum.", "top_above_the_reactants_eV": {"rev-vdW-DF2": 1.53, "r²SCAN+rVV10": 1.66, "optB88-vdW": 1.52, "RPBE": 1.59, "range": "0.14 eV, 9% of their mean size (0.14 eV without RPBE)"}, "reaction_energy_eV": {"rev-vdW-DF2": 0.46, "r²SCAN+rVV10": 0.37, "optB88-vdW": 0.49, "RPBE": 0.61, "range": "0.24 eV, 50% of their mean size (0.12 eV without RPBE)", "signs": "agree"}, "rates": {"about": "By transition-state theory, at kT/h over the highest in free energy of the top and the two sides, with no tunnelling, diffusion or count of equivalent paths. Where two fragments meet, a constant is per site, and is to be multiplied by both coverages. The adsorbate's atoms vibrate harmonically on a rigid slab, with imaginary modes and those under 50 cm⁻¹ raised to that, which understates the entropy of what is loosely bound.", "°C": [200, 300, 400], "forward": {"rev-vdW-DF2_zero_point_change_to_the_top_eV": -0.08, "rev-vdW-DF2_prefactor_over_the_top_at_300_°C_per_s": "5.9e+12", "log10_rate_constant_per_s": {"rev-vdW-DF2": [-2.8, 0.0, 1.9], "r²SCAN+rVV10": [-4.1, -1.1, 1.0], "optB88-vdW": [-2.7, 0.0, 2.0], "RPBE": [-3.4, -0.5, 1.5], "range": [1.4, 1.1, 1.0], "range_without_RPBE": [1.4, 1.1, 1.0]}}, "backward": {"rev-vdW-DF2_zero_point_change_to_the_top_eV": -0.02, "rev-vdW-DF2_prefactor_over_the_top_at_300_°C_per_s": "4.3e+12", "log10_rate_constant_per_s": {"rev-vdW-DF2": [1.4, 3.4, 4.8], "r²SCAN+rVV10": [-0.9, 1.5, 3.1], "optB88-vdW": [1.8, 3.7, 5.1], "RPBE": [2.5, 4.2, 5.5], "range": [3.4, 2.7, 2.4], "range_without_RPBE": [2.7, 2.2, 2.0]}}}, "in_rev-vdW-DF2": {"apart": {"CCHCHCCHC*": "C to 1 Mo and 2 Si (×2); C to 1 Mo; C to 1 Mo and 1 Si", "C*": "C to 2 Mo and 2 Si", "CHCHCCHC*": "C to 1 Mo and 2 Si; C to 1 Mo; C to 1 Mo and 1 Si (×2)"}, "along_the_path": {"before": {"eV_against_the_top_on_the_structures_mesh": -1.47, "parting_C7–C9_Å": 1.47, "bonded": "C to 1 Mo and 2 Si; C to 1 Mo; C to 1 Mo and 1 Si; C to 2 Mo and 2 Si"}, "top": {"eV_against_the_top_on_the_structures_mesh": 0.0, "parting_C7–C9_Å": 2.24, "bonded": "C to 1 Mo and 2 Si; C to 1 Mo (×2); C to 1 Mo and 1 Si; C to 2 Mo and 2 Si"}, "after": {"eV_against_the_top_on_the_structures_mesh": -0.05, "parting_C7–C9_Å": 2.69, "bonded": "C to 1 Mo and 2 Si; C to 1 Mo (×2); C to 1 Mo and 1 Si; C to 2 Mo and 2 Si"}}, "at_the_top": {"bonds_to_the_slab_Å": {"C1–Si(s)": [1.88, 1.91], "C1–Mo(s)": [2.23], "C2–Mo(s)": [2.31], "C4–Si(s)": [1.95], "C4–Mo(s)": [2.42], "C7–Mo(s)": [2.23], "C9–Si(s)": [1.8, 1.81], "C9–Mo(s)": [2.25, 2.42]}, "own_bonds_Å": {"C1–C2": 1.45, "C2–H3": 1.1, "C2–C4": 1.44, "C4–C5": 1.43, "C5–H6": 1.1, "C5–C7": 1.39, "C7–H8": 1.1}, "bader_charge_e": -4.45, "bader_charges_e": {"C1": -1.53, "C2": -0.11, "H3": 0.05, "C4": -0.7, "C5": -0.02, "H6": 0.03, "C7": -0.28, "H8": 0.03, "C9": -1.93}, "work_function_eV": {"clean": 4.45, "with_it": 4.45}, "d_band_centre_of_the_bonded_atoms_when_clean_eV": -0.11, "largest_move_of_a_slab_atom_Å": 0.29, "wavenumbers_cm-1": "220i 227 241 261 360 366 406 436 494 504 533 580 680 718 801 829 873 1014 1129 1147 1180 1217 1326 1366 2987 3010 3021", "structure_Å": "C1 0.00 0.00 1.18; C2 0.08 -1.12 2.09; H3 -0.60 -1.21 2.95; C4 1.04 -2.15 1.81; C5 1.38 -3.29 2.61; H6 1.04 -3.31 3.65; C7 2.11 -4.35 2.09; H8 2.33 -5.17 2.79; C9 0.69 -5.53 0.82; Si(s) 1.38 0.34 -0.06; Si(s) -1.34 0.80 0.08; Mo(s) -0.48 -1.80 -0.05; Si(s) 2.18 -2.17 0.24; Mo(s) 2.82 -4.71 0.00; Si(s) 0.35 -4.06 -0.19; Si(s) 1.32 -7.03 0.05; Mo(s) -1.23 -6.24 -0.10"}}, "run_times": ["a search for a fragment's poses with the learned potential PET-MAD (93 atoms): 790 s on 16 vCPUs (AMD EPYC).", "a search for a step's saddles with the learned potential PET-MAD (93 atoms): 608 s on 16 vCPUs (Intel Xeon).", "rev-vdW-DF2 search for a saddle and its ends in our DFT code, with the learned potential PET-MAD choosing the steps (93 atoms): 694 s on 16 vCPUs (AMD EPYC).", "rev-vdW-DF2 relaxation of a slab in our DFT code (84 atoms): 23 s on 16 vCPUs (AMD EPYC).", "rev-vdW-DF2 single point on a slab in our DFT code, with a search for lower electronic states, 3 runs (84 to 93 atoms): 23 to 481 s each on 16 vCPUs (AMD EPYC).", "r²SCAN+rVV10 single point on a slab in our DFT code, with a search for lower electronic states, 2 runs (84 to 93 atoms): 89 to 176 s each on 16 vCPUs (AMD EPYC, Intel Xeon).", "optB88-vdW single point on a slab in our DFT code, with a search for lower electronic states, 2 runs (84 to 93 atoms): 34 to 133 s each on 16 vCPUs (AMD EPYC, Intel Xeon).", "RPBE single point on a slab in our DFT code, with a search for lower electronic states, 2 runs (84 to 93 atoms): 37 to 75 s each on 16 vCPUs (AMD EPYC, Intel Xeon).", "searches for saddles and their ends with a learned potential, and not DFT (93 atoms): 30 s on one shared H100.", "rev-vdW-DF2 force constants of an adsorbate by finite differences in our DFT code, 2 runs (93 atoms): 330 to 528 s each on 16 vCPUs (AMD EPYC, Intel Xeon)."]}